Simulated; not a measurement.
{"formula": "C12H22O2", "space_group": "P2_1", "property": "orbital make-up of the electronic states", "method": {"name": "r²SCAN+rVV10, with Löwdin's projections of the states", "program": "our DFT code", "known_error": "In our tests on 61 crystals, our DFT code and VASP agreed within 0.05 eV on a centre and 1 point on a share nine times in ten, but another choice of orbitals often changes a share by 10 to 60% of itself, and typically moves a centre by 0.1 eV, or by 0.3 for an early metal's d and 0.7 for a metal's p."}, "notes": ["Our DFT code projects the states on free atoms' orbitals, made orthogonal by Löwdin's method, and our own script averages over energy, so counts and shares are approximate.", "A shell's centre is the mean energy of the middle 80% of its filled states, over all its element's atoms, and its marks are the means around their 10% and 90% points. Its count includes its share of the bonds, so a formally empty shell has one too.", "Energies are from the valence-band top, and states are counted down to −12 eV. A shell may have gaps between its marks, so its centre is a mean and needn't be a level. Weight in a distant band can pull a mark far out, and the centre too.", "The shares of the highest filled and the lowest empty state are means over any states that are degenerate with them. Those within 0.3 eV can differ, since a flatter band nearby can outweigh that state.", "The rest of the states lies in shells that aren't named, such as most elements' outer s, or in no orbital, as between the atoms.", "The remaining notes are on the crystal's structure and ground state.", "In a crystal of molecules, the gap in r²SCAN+rVV10 was typically 35 to 45% narrower than by G₀W₀ in our tests."], "caution": "Some of these results are doubtful; see the notes after them.", "structure": {"cell": {"a": 6.997, "b": 5.944, "c": 13.518, "beta": 92.75}, "sites": [["C", "2a", 0.006, 0, 0.289], ["C", "2a", 0.105, 0.7825, 0.8286], ["C", "2a", 0.08, 0.1607, 0.2092], ["C", "2a", 0.1714, 0.7102, 0.5133], ["C", "2a", 0.1713, 0.0406, 0.1226], ["C", "2a", 0.2038, 0.5717, 0.6928], ["C", "2a", 0.2201, 0.8094, 0.7372], ["C", "2a", 0.2229, 0.3286, 0.2561], ["C", "2a", 0.2567, 0.5463, 0.587], ["C", "2a", 0.3555, 0.9157, 0.1524], ["C", "2a", 0.3726, 0.3807, 0.5602], ["C", "2a", 0.4285, 0.7649, 0.0713], ["H", "2a", 0.0081, 0.8234, 0.2665], ["H", "2a", 0.0127, 0.7595, 0.1075], ["H", "2a", 0.054, 0.9443, 0.9494], ["H", "2a", 0.0158, 0.7231, 0.5175], ["H", "2a", 0.0961, 0.013, 0.357], ["H", "2a", 0.1547, 0.936, 0.6874], ["H", "2a", 0.183, 0.6673, 0.8795], ["H", "2a", 0.153, 0.4402, 0.3074], ["H", "2a", 0.2028, 0.6625, 0.4379], ["H", "2a", 0.2051, 0.1698, 0.0679], ["H", "2a", 0.2286, 0.8797, 0.5265], ["H", "2a", 0.2978, 0.4611, 0.7378], ["H", "2a", 0.2868, 0.433, 0.2], ["H", "2a", 0.3346, 0.8168, 0.2195], ["H", "2a", 0.337, 0.2406, 0.2983], ["H", "2a", 0.3677, 0.8607, 0.7548], ["H", "2a", 0.3296, 0.6263, 0.0544], ["H", "2a", 0.408, 0.3557, 0.4837], ["H", "2a", 0.4351, 0.2639, 0.6144], ["H", "2a", 0.4637, 1.0423, 0.1725], ["H", "2a", 0.4321, 0.1936, 0.9062], ["H", "2a", 0.4442, 0.859, 0.0027], ["O", "2a", 0.0352, 0.8986, 0.071], ["O", "2a", 0.073, 0.986, 0.8799]], "relaxed_in": "r²SCAN+rVV10", "starting_structure": "a measured one from the Crystallography Open Database"}, "values": {"filled_shells": {"C 2p": {"electrons_per_atom": 3.0, "centre_eV": -4.2, "lower_mark_eV": -8.2, "upper_mark_eV": -1.2}, "H 1s": {"electrons_per_atom": 0.7, "centre_eV": -4.89, "lower_mark_eV": -10.4, "upper_mark_eV": -2.0}, "O 2p": {"electrons_per_atom": 4.8, "centre_eV": -3.7, "lower_mark_eV": -8.3, "upper_mark_eV": -0.6}}, "shares_within_0.3_eV_of_the_valence_band_top_percent": {"C 2p": 76, "O 2p": 17, "H 1s": 5, "the rest": 1}, "shares_within_0.3_eV_of_the_conduction_band_bottom_percent": {"C 2p": 76, "H 1s": 11, "the rest": 13}, "shares_of_the_highest_filled_state_percent": {"C 2p": 88, "H 1s": 6, "O 2p": 5, "the rest": 1}, "shares_of_the_lowest_empty_state_percent": {"C 2p": 74, "H 1s": 13, "the rest": 12}}, "ground_state": {"method": "r²SCAN+rVV10", "program": "our DFT code", "energy_above_hull_meV_per_atom": 105, "magnetic_order": "none"}, "notes_on_the_results": {"notes": ["What a shell has below the lowest energy that is counted, as in the 2s bands of N, O and F, is left out, so its count can be short. That limit may run through a band here, so the marks and centres of H 1s may depend on it.", "The remaining notes are on the crystal's structure and ground state.", "Its volume ends 6% smaller than in the measured structure from which it began. The calculation leaves out thermal and zero-point expansion."]}, "run_times": {"this_property": ["Our DFT code, r²SCAN+rVV10 single point with density of states (72 atoms, 60 k-points, 320-point k-mesh for the density of states): 3.4 min on 16 vCPUs (AMD EPYC)."]}}